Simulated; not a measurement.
{"formula": "MgFe2I8", "space_group": "C2/m", "property": "electric field gradients and quadrupole couplings", "method": {"name": "r²SCAN+U+rVV10 (U = 2.5 eV on Fe)", "program": "dft", "known_error": "In our tests on 74 crystals, none a known magnet or with a U, 83 quadrupole couplings lay typically 10% from the measured ones, but small ones can be far off, and in four salts with nearly degenerate d orbitals Fe's Mössbauer splittings were mostly 1.6 to 3 times too large."}, "notes": ["The gradients are for atoms at rest. Vzz is the tensor's principal value of largest size. A coupling is the size of eQVzz/h, for the isotope's tabulated quadrupole moment Q (Stone, IAEA, INDC(NDS)-0833, 2021). A site's number counts its element's sites in the structure's order.", "Spin–orbit coupling is left out, which can move the gradients at and beside I. In our tests it moved some heavy elements' by next to nothing, and Bi's in Bi₂Se₃ by over half.", "The gradients are those of the magnetic state, whose order, uneven filling of the orbitals or slight distortion can give a site a gradient or an asymmetry that the structure's symmetry forbids. Where it makes a site's atoms differ, the largest is given. An NQR line leaves out the hyperfine field of that order, which would split it.", "The remaining notes are on the crystal's structure and ground state.", "In our tests on five chlorides and bromides, the gap in r²SCAN with a U was up to 1.5 eV too narrow.", "With spin–orbit coupling a gap in r²SCAN+U+rVV10 is usually too narrow, so it needn't be nearer the real one than the gap without.", "r²SCAN+U+rVV10 can choose the wrong magnetic order, or give one to a crystal that really has none."], "caution": "Some of these results are doubtful; see the notes after them.", "structure": {"cell": {"a": 14.501, "b": 8.532, "c": 6.843, "beta": 92.29}, "sites": [["Mg", "2a", 0, 0, 0], ["Fe", "4i", 0.1732, 0, 0.6233], ["I", "4i", 0.1728, 0, 0.2477], ["I", "4i", 0.3389, 0, 0.7412], ["I", "8j", 0.0835, 0.2371, 0.7585]], "relaxed_in": "r²SCAN+U+rVV10 (U = 2.5 eV on Fe)", "starting_structure": "a calculated one from the Alexandria database"}, "values": {"sites": {"Mg": {"Vzz_1e21_V_per_m2": 0.46, "asymmetry": 0.14, "isotope": "25Mg", "quadrupole_coupling_size_MHz": 2.19, "highest_NQR_line_MHz": 0.656}, "Fe": {"Vzz_1e21_V_per_m2": -3.37, "asymmetry": 0.62}, "I1": {"Vzz_1e21_V_per_m2": 33.5, "asymmetry": 0.39, "Vzz_axis": "towards a neighbouring Fe", "isotope": "127I", "quadrupole_coupling_size_MHz": 558, "highest_NQR_line_MHz": 163}, "I2": {"Vzz_1e21_V_per_m2": 28.9, "asymmetry": 0.06, "Vzz_axis": "towards a neighbouring Fe", "isotope": "127I", "quadrupole_coupling_size_MHz": 481, "highest_NQR_line_MHz": 144}, "I3": {"Vzz_1e21_V_per_m2": -28.0, "asymmetry": 0.98, "isotope": "127I", "quadrupole_coupling_size_MHz": 466, "highest_NQR_line_MHz": 124}}}, "ground_state": {"method": "r²SCAN+U+rVV10", "program": "dft", "energy_above_hull_meV_per_atom": 84, "magnetic_order": "antiferromagnetic"}, "notes_on_the_results": {"notes": ["By Löwdin's projections, I1's p orbital along the axis of Vzz holds 1.69 electrons, and the two across it 1.89 each on average; I2's p orbital along the axis of Vzz holds 1.67 electrons, and the two across it 1.86 each on average; I3's p orbital along the axis of Vzz holds 1.91 electrons, and the two across it 1.76 each on average. These counts move charge from anions to cations, so they compare only between sites with like neighbours, and to about 0.03 electron. In our tests such counts followed large changes of a gradient, but not always those of about 10%.", "Where the asymmetry is near 1, Vzz's sign and axis say little.", "The remaining notes are on the crystal's structure and ground state.", "The crystal's relaxation moved far from the starting structure.", "The ground state's band edges weren't searched for again with spin–orbit coupling, so its gap with that may be too wide."]}, "run_times": {"this_property": ["r²SCAN+U+rVV10 single point with electric field gradients (22 atoms, 48 k-points, spin-polarised): 1.8 min on 16 vCPUs (Intel Xeon).", "r²SCAN+U+rVV10 single point (22 atoms, 48 k-points, spin-polarised): 2.0 min on 16 vCPUs (Intel Xeon).", "Together these used 60 vCPU-minutes."]}}